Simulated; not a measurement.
{"formula": "Cu2FeSnS4", "space_group": "I-42m", "property": "phonon spectrum", "method": {"name": "harmonic phonons by finite displacements in r²SCAN", "program": "The DFT code for the forces and phonopy 4.13 for the interpolation, with our own scripts for the force constants and sums", "known_error": "In our tests of r²SCAN on magnetic insulators, mostly with a U, the highest optical frequency at Γ, without any longitudinal shift, was typically 1% from the measured one and at worst 35% (17 crystals), and the entropy, which lacks the spins' part, up to 22% too low (4)."}, "notes": ["The force constants are from frozen waves at 5 distinct wavevectors, on a superlattice that is at least 10 Å across.", "Its magnetic state has less symmetry than its space group, as has any distortion that comes with it, which can split modes, and where it makes two kinds of one named point, the softer is listed.", "The LO–TO splitting is from Born charges and ε∞ found by perturbation theory with PBEsol+U, on the crystal as relaxed in PBEsol+U, with a U of 3.5 eV on Fe, so the longitudinal modes and the highest frequency are less sure than the rest.", "The optical frequencies at Γ are without the shift of the longitudinal modes.", "The sums over the modes are given whether or not the crystal survives to each temperature, and leave out anharmonicity, thermal expansion and the spins' part.", "An instability between the calculated wavevectors could be missed, as could a weak one to a uniform strain.", "The Debye temperature is that of a Debye spectrum with the same mean frequency, and can lie far from the usual one, which rests on the sound waves.", "The dispersion's lines are in the reciprocal axes of the conventional cell, and run from Γ up to the wave that doubles the primitive cell. A point with * is interpolated, which is least sure for the lowest branches, and can make a real mode imaginary. At ζ = 0 the longitudinal modes have their shift for that direction. The moments make some equivalent directions unlike. Each line is only one of those, and its indices don't say which.", "Wavevectors q are in the reciprocal axes of the conventional cell.", "The values leave out spin–orbit coupling.", "The remaining notes are on the crystal's structure and ground state.", "r²SCAN can choose the wrong magnetic order, or give one to a crystal that really has none."], "caution": "The crystal's structure or ground state is in some doubt; see the notes after the results.", "structure": {"cell": {"a": 5.448, "c": 10.623}, "sites": [["Cu", "4d", 0, 0.5, 0.25], ["Fe", "2a", 0, 0, 0], ["Sn", "2b", 0, 0, 0.5], ["S", "8i", 0.2391, 0.2391, 0.1321]], "relaxed_in": "r²SCAN", "starting_structure": "a measured one from the Crystallography Open Database"}, "values": {"has_imaginary_modes": false, "highest_frequency_cm-1": 350, "optical_frequencies_at_gamma_cm-1": [82, 82, 83, 97, 103, 104, 152, 167, 167, 246, 246, 277, 279, 289, 302, 305, 305, 312, 324, 325, 335], "highest_longitudinal_frequency_at_gamma_cm-1": 340, "frequencies_at_zone_boundary_cm-1": {"q = (1/2, 0, 1/2)": [58, 71, 76, 79, 90, 90, 102, 105, 126, 148, 154, 158, 259, 260, 269, 276, 285, 286, 300, 300, 307, 323, 343, 345], "q = (1/2, 1/2, 0)": [59, 61, 62, 62, 66, 78, 92, 96, 139, 154, 163, 165, 247, 251, 273, 275, 286, 301, 304, 306, 313, 322, 324, 346], "q = (0, 0, 1)": [65, 66, 70, 70, 73, 80, 94, 94, 118, 133, 173, 173, 249, 249, 270, 274, 296, 300, 300, 304, 307, 324, 325, 350]}, "dispersion_cm-1": {"(ζ, 0, 0)": {"ζ = 0": [0, 0, 0, 82, 82, 83, 97, 103, 104, 152, 167, 168, 246, 253, 277, 279, 289, 302, 305, 308, 312, 325, 335, 338], "ζ = 1/4*": [39, 47, 66, 81, 84, 89, 90, 102, 107, 153, 162, 163, 251, 259, 274, 277, 287, 297, 299, 306, 308, 324, 338, 344], "ζ = 1/2*": [61, 71, 73, 75, 93, 95, 98, 105, 124, 150, 151, 159, 262, 262, 264, 274, 284, 290, 296, 301, 308, 322, 342, 346], "ζ = 3/4*": [65, 71, 73, 79, 81, 85, 95, 97, 124, 137, 165, 169, 252, 254, 269, 280, 284, 292, 298, 305, 309, 323, 336, 346], "ζ = 1": [65, 66, 70, 70, 73, 80, 94, 94, 118, 133, 173, 173, 249, 249, 270, 274, 296, 300, 300, 304, 307, 324, 325, 350]}, "(ζ, ζ, 0)": {"ζ = 0": [0, 0, 0, 82, 82, 83, 97, 103, 104, 152, 167, 168, 246, 253, 277, 279, 289, 302, 305, 308, 312, 325, 335, 338], "ζ = 1/8*": [21, 32, 54, 80, 84, 89, 90, 101, 107, 152, 164, 166, 247, 258, 276, 279, 287, 301, 301, 306, 310, 325, 334, 342], "ζ = 1/4*": [39, 61, 75, 76, 83, 92, 92, 95, 113, 155, 157, 165, 249, 266, 269, 281, 284, 289, 300, 307, 308, 325, 333, 346], "ζ = 3/8*": [52, 66, 69, 74, 75, 81, 83, 99, 132, 154, 160, 165, 250, 254, 275, 277, 282, 295, 302, 308, 309, 325, 328, 346], "ζ = 1/2": [60, 61, 61, 62, 66, 78, 92, 97, 139, 154, 163, 165, 247, 252, 272, 275, 286, 300, 304, 307, 313, 320, 324, 346]}, "(0, 0, ζ)": {"ζ = 0": [0, 0, 0, 82, 82, 83, 97, 103, 104, 152, 167, 167, 246, 246, 277, 279, 289, 305, 305, 312, 314, 324, 325, 340], "ζ = 1/4*": [21, 21, 36, 81, 82, 82, 96, 102, 102, 151, 168, 168, 246, 247, 277, 279, 291, 301, 304, 304, 320, 324, 325, 341], "ζ = 1/2*": [41, 41, 69, 78, 80, 80, 92, 98, 99, 147, 170, 170, 247, 248, 274, 286, 289, 294, 302, 303, 320, 324, 325, 345], "ζ = 3/4*": [56, 56, 75, 75, 76, 81, 95, 95, 103, 141, 172, 172, 249, 249, 271, 278, 295, 296, 300, 301, 314, 324, 325, 349], "ζ = 1": [65, 66, 70, 70, 73, 80, 94, 94, 118, 133, 173, 173, 249, 249, 270, 274, 296, 300, 300, 304, 307, 324, 325, 350]}}, "density_of_states": {"bin_width_cm-1": 20, "percent_of_modes": [0, 1, 4, 13, 15, 3, 3, 7, 6, 0, 0, 0, 7, 9, 11, 11, 8, 5]}, "mean_frequency_cm-1": 199, "mean_frequency_by_element_cm-1": {"Cu": 116, "Fe": 175, "Sn": 137, "S": 262}, "debye_temperature_of_the_mean_frequency_K": 382, "widest_gap_cm-1": 73, "branch_groups": [{"branches": 12, "range_cm-1": [0, 173], "kinetic_energy_percent": {"Cu": 45, "Sn": 20, "Fe": 18, "S": 17}}, {"branches": 12, "range_cm-1": [246, 350], "kinetic_energy_percent": {"S": 83}}], "zero_point_energy_meV_per_atom": 37.0, "vibrational_free_energy_meV_per_atom": {"50 K": 36, "100 K": 33, "200 K": 15, "298 K": -13, "600 K": -140, "1000 K": -367}, "vibrational_entropy_J_per_K_mol_atoms": {"50 K": 3.8, "100 K": 10.7, "200 K": 22.8, "298 K": 31.4, "600 K": 48.0, "1000 K": 60.6}, "isochoric_heat_capacity_J_per_K_mol_atoms": {"50 K": 6.9, "100 K": 13.7, "200 K": 20.5, "298 K": 22.7, "600 K": 24.4, "1000 K": 24.7}, "isochoric_specific_heat_at_298_K_J_per_g_K": 0.423, "mean_on_site_force_constant_N_per_m": {"Cu": 63, "Fe": 127, "Sn": 195, "S": 142}, "rms_displacement_along_one_axis_at_298_K_Å": {"Cu": 0.124, "Fe": 0.101, "Sn": 0.095, "S": 0.097}, "rms_displacement_along_one_axis_at_0_K_Å": {"Cu": 0.053, "Fe": 0.048, "Sn": 0.039, "S": 0.051}, "rms_displacement_by_axis_at_298_K_Å": {"Cu": {"c": 0.127, "perpendicular to c": 0.123}, "Fe": {"c": 0.105, "perpendicular to c": 0.099}, "Sn": {"c": 0.097, "perpendicular to c": 0.094}, "S": {"c": 0.094, "perpendicular to c": 0.099}}}, "measured": ["Measured on Cu2FeSnS4 (I-42m): highest zone-centre phonon 350 cm⁻¹ (nanostructure, 295 K, far-infrared reflectivity)."], "ground_state": {"method": "r²SCAN", "program": "dft", "energy_above_hull_meV_per_atom": 21, "magnetic_order": "antiferromagnetic"}, "notes_on_the_results": {"notes": ["The zone's boundary is listed only where a wave doubles the cell. The softest mode there has 41% of its kinetic energy on Cu, 40% on Sn and 19% on S.", "The forces are those of its calculated antiferromagnetic order at 0 K.", "The remaining notes are on the crystal's structure and ground state.", "Without a U, the gap in r²SCAN of a compound with moments on an open d shell can be several times too narrow."]}, "run_times": {"this_property": ["r²SCAN single point, 63 runs (spin-polarised): from 78 s (16 atoms, 240 k-points) to 6.0 min (32 atoms, 120 k-points) on 16 vCPUs, summing to 3.2 h.", "PBEsol+U single point, 5 runs (16 atoms, spin-polarised): from 8 s (16 k-points, light settings) to 53 s (128 k-points) on 4 vCPUs (AMD EPYC), summing to 2.0 min.", "PBEsol+U search for the lowest filling of the orbitals, 2 runs (16 atoms, 8 k-points, spin-polarised, light settings): 11 to 28 s each on 4 vCPUs (AMD EPYC).", "PBEsol+U relaxation (16 atoms, 60 k-points, spin-polarised, 6 steps): 31 s on 16 vCPUs (AMD EPYC).", "PBEsol+U single point with band energies (16 atoms, 128 k-points, bands at 76 k-points, spin-polarised): 44 s on 16 vCPUs (AMD EPYC).", "PBEsol+U single point with band energies (16 atoms, 128 k-points, bands at 4 k-points, spin-polarised): 42 s on 4 vCPUs (AMD EPYC).", "PBEsol+U DFPT permittivity and Born charges with their ground state, 2 runs (16 atoms, spin-polarised): 6.8 min (128 k-points, 1,024-point k-mesh for the field's response in a reduced basis) and 41 min (480 k-points) on 32 vCPUs.", "phonopy, phonon spectrum and thermal properties from given force constants (8 atoms): 2 s on 4 vCPUs (AMD EPYC).", "phonopy, phonon density of states from given force constants (8 atoms): 2 s on 4 vCPUs (AMD EPYC).", "phonopy, phonon dispersion from given force constants (8 atoms): 1 s on 4 vCPUs (AMD EPYC).", "Together these used 77 vCPU-hours."]}}